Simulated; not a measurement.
{"formula": "TiS3", "space_group": "P2_1/m", "property": "the electronic and static permittivities, Born charges and optical vibrations at Γ", "method": {"name": "the dielectric response, starting from the crystal as relaxed in r²SCANh", "program": "our DFT code", "as_run": ["Our DFT code calculated the response to a field and the vibrations at Γ by perturbation theory in r²SCANh, for the relaxed crystal. The force constants come from a coarser k-mesh than usual, and are corrected by the change that r²SCAN shows between the two."], "in_general": "Perturbation theory gives the electronic permittivity and, except in most magnets, the Born charges. Where it can't take the ground state's functional, another stands in. Harmonic vibrations give the ions' part. Against measurements, r²SCAN's electronic permittivity was typically 5% off (HSE06's 2%), at worst 31% high or 66% low, and the top frequency 3%. Across 120 crystals, r²SCAN's static permittivity was typically 4% off below 20, and 21% above. Our DFT code gives the electrons' response and force constants. A repeat uses VASP. Our own scripts take slopes where runs give only forces or Berry phases, impose symmetry and sum rules, find the modes, and apply Gonze and Lee's formulas."}, "notes": ["Our DFT code calculated the response to a field and the vibrations at Γ by perturbation theory in r²SCANh, for the relaxed crystal. The force constants come from a coarser k-mesh than usual, and are corrected by the change that r²SCAN shows between the two."], "caution": "Some of these results are doubtful; see the notes after them.", "values": {"electronic_permittivity": null, "static_permittivity": null, "refractive_index": null, "birefringence": null, "lowest_optical_vibration_at_Γ_in_cm⁻¹": null, "highest_vibration_at_Γ_without_the_longitudinal_shift_in_cm⁻¹": null, "highest_vibration_at_Γ_with_the_longitudinal_shift_in_cm⁻¹": null}, "structure": {"cell": {"a": 5.028, "b": 3.409, "c": 9.038, "beta": 97.49}, "sites": [["Ti", "2e", 0.2154, 0.25, 0.3518], ["S", "2e", 0.0256, 0.25, 0.8146], ["S", "2e", 0.6229, 0.25, 0.8153], ["S", "2e", 0.7386, 0.25, 0.4518]], "relaxed_in": "r²SCANh", "starting_structure": "a measured one from the Crystallography Open Database"}, "notes_on_the_results": {"notes": ["This tool's values are printed only as calculated, and are too unsure to count as results. The response to a field didn't converge with the k-points of our usual mesh, nor with those of a finer one.", "Electronic permittivity ε∞, with the ions held: 10.86 along b, and from 5.40 to 8.66 in the plane of a and c, with a mean of 8.31. Well below the gap and above the vibrations, the mean gives a refractive index of 2.882, and the birefringence is 0.973. Light that passes straight through the layers has indices of 2.943 and 3.296, which differ by 0.353.", "Born charges in e, as means over directions: Ti +3.15 (principal values +1.44, +2.36 and +5.65), S1 −0.72 (principal values −1.56, −0.75 and +0.16), S2 −0.68 (principal values −1.58, −0.69 and +0.23), S3 −1.76 (principal values −2.51, −1.96 and −0.80).", "Static permittivity, with the ions free and the cell held: 19.1 along b, and from 5.70 to 11.0 in the plane of a and c, with a mean of 11.9. For a field straight across the layers it is 5.70. Of the 3.62 that the ions add to the mean, 2.74 comes from the vibration at 281 cm⁻¹ (kinetic energy 65% Ti and 35% S), 0.43 from that at 201 cm⁻¹ (97% S) and 0.32 from that at 327 cm⁻¹ (57% Ti and 43% S). The polar vibrations' mean frequency, weighted by what each adds and taken over inverse squares, is 271 cm⁻¹.", "Optical vibrations at Γ, without the longitudinal shift, run from 84 to 588 cm⁻¹, and number 21. The lowest one's kinetic energy is 83% S and 17% Ti, and the highest one's 98% S. With the field that a long polar wave brings, the highest frequency in any direction is 589 cm⁻¹."], "on_the_method": {"caveats": ["This tool's values are printed only as calculated, and are too unsure to count as results."]}}, "run_times": {"this_calculation": ["Our DFT code, r²SCANh DFPT Γ-point phonons with their ground state (8 atoms, 40 k-points): 7.0 min on 16 vCPUs (AMD EPYC).", "Our DFT code, r²SCAN DFPT Γ-point phonons with their ground state, 2 runs (8 atoms): 38 s (40 k-points) and 1.8 min (252 k-points) on 16 vCPUs.", "Our DFT code, r²SCANh single point (8 atoms, 60 k-points): 45 s on 16 vCPUs (Intel Xeon).", "Our DFT code, r²SCANh DFPT permittivity and Born charges with their ground state (8 atoms, 60 k-points): 6.4 min on 16 vCPUs (Intel Xeon).", "Our DFT code, r²SCANh DFPT permittivity and Born charges with their ground state (8 atoms, 200 k-points): 7.8 min on 32 vCPUs (AMD EPYC).", "Together these used 8.6 vCPU-hours."]}}